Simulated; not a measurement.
{"reaction": "SiCl2(AsH3) → SiCl2 + AsH3", "what": "Loss of AsH3 from (arsine)dichlorosilicon as a neutral molecule, in the gas", "ligands": {"AsH3": "arsine"}, "about": "Each species is calculated as one uncharged molecule in vacuum, in its lowest form found, whatever its form in a real solid, liquid or vapour. Molecules are chosen to fill series, and some have never been made.", "series": ["Loss of AsH3 from MCl2(AsH3) as a neutral molecule, in the gas", "Loss of L from SiCl2L as a neutral molecule, in the gas"], "method": {"program": "The DFT code, in Gaussian basis sets, with all electrons and scalar relativity (X2C).", "structures": "Shapes, conformers and spins were searched with the learned potential OrbMol-v2. The lowest few of each spin were then relaxed in PBE0-D3(BJ), which also gave the harmonic vibrations. That used x2c-TZVPPall on C and H, and the energies' basis on other atoms.", "energies": "Single points on those structures, each with a search for lower electronic states, in x2c-TZVPPall (quadruple zeta from K on) with added diffuse functions, and with no counterpoise correction. Open shells are unrestricted, and so is a singlet where that lowers it. Each species has the spin that is lowest in ωB97M-V, which is the main method. ωB97M(2) is a double hybrid.", "CCSD(T)": "On restricted Hartree–Fock orbitals, in x2c-TZVPPall, plus MP2's change on going to x2c-QZVPPall with added diffuse functions. Hf to Hg instead have cc-pwCVTZ-PP and cc-pwCVQZ-PP, with core potentials. The valence is correlated, with any shells just under it, and the rest is frozen. It isn't extrapolated to a complete basis.", "thermal_terms": "An ideal gas at 1 bar, of rigid rotors with PBE0-D3(BJ)'s unscaled harmonic vibrations. The entropy of modes under about 100 cm⁻¹ is damped by Grimme's formula. Only one conformer counts, so entropies and free energies of floppy molecules are rough. All the methods share these terms, and the spin–orbit shift.", "charges_and_bond_orders": "Intrinsic charges and spin populations come from the DFT code's own form of intrinsic atomic orbitals, and bond orders are Wiberg–Mayer indices in similar orbitals.", "spin_orbit_coupling": "Only degenerate radicals' first-order lowering is counted, from their PBE0 orbitals, or for a free atom from the DFT code's built-in PBE atom."}, "check_against_measurements": "This reaction counts as unchecked, as the check had too few cases like it. On 25 measured binding enthalpies of neutral ligands (mostly CO on transition metals, and amines and ethers on group 13), ωB97M-V is off by a mean of 13 kJ/mol (12%), and misses the marks that were set beforehand.", "check_of_the_search": "Of 139 random reactions that were searched again, with 2.5 times the effort and other random starts, 0 of 263 species and 2 of 32 saddles came out over 4 kJ/mol lower. The largest fall in a barrier was 41 kJ/mol (13%). The reaction enthalpies moved by a mean of 0.1 kJ/mol (0.04%). That leaves out 1 whose repeat hadn't ended.", "products_less_reactants": {"enthalpy_at_298_K_kJ_per_mol": {"ωB97M-V": 17.3, "PBE0-D3(BJ)": 33.7, "r²SCAN-D4": 26.9, "ωB97M(2)": 18.3, "CCSD(T)": 14.4}, "agreement": "The 5 values agree on its sign. They span 19 kJ/mol, or 112% of ωB97M-V's.", "its_parts_kJ_per_mol": {"ωB97M-V electronic energy": 23.5, "spin–orbit shift": 0.0, "PBE0-D3(BJ) zero-point energy": -5.9, "heating to 298 K": -0.3}, "PBE0-D3(BJ)_entropy_at_298_K_J_per_mol_K": 129, "ωB97M-V_Gibbs_energy_at_1_bar_kJ_per_mol": {"298 K": -21, "500 K": -48, "700 K": -75}, "D3(BJ)_dispersion's_part_of_PBE0's_value_kJ_per_mol": 11.2}, "the_broken_bond_in_PBE0-D3(BJ)": {"ligand": "AsH3", "distances_Å": {"Si–As": 2.653}, "bond_order": 0.56, "relaxed_force_constant_N_per_m": 30, "ligand's_intrinsic_charge_e": 0.3, "ligand's_Bader_charge_e": 0.15, "electronic_energy_to_part_the_unrelaxed_fragments_kJ_per_mol": 51, "their_relaxation_afterwards_kJ_per_mol": {"the rest": -4, "the ligand": -7}}, "ceilings_on_the_rate": {"method": "A rough ceiling, as no path was searched: the equilibrium constant, times the rate at which the two products would rejoin if every collision of hard spheres 5 Å across did so, and at most kT/h. A barrier to rejoining, a change of spin or the need to line up makes the real rate lower, perhaps by powers of ten. It's the forward rate alone, in the high-pressure limit, so a small molecule at a reactor's pressure can be far slower, and a surface far faster. The rates aren't checked against measurements, and an error of 10 kJ/mol changes one 8-fold at 300 °C. The methods share their entropies, whose error can be tenfold too, and isn't in the spread.", "200 °C": {"log10_of_the_rate_per_s": {"ωB97M-V": 13.0, "PBE0-D3(BJ)": 12.9, "r²SCAN-D4": 13.0, "ωB97M(2)": 13.0, "CCSD(T)": 13.0}, "spread_across_methods_in_powers_of_ten": 0.1, "at the cap that kT/h sets": ["ωB97M-V", "r²SCAN-D4", "ωB97M(2)", "CCSD(T)"]}, "300 °C": "In every method it's at the cap that kT/h sets, 10^13.1 per s, so the energies don't limit it.", "400 °C": "In every method it's at the cap that kT/h sets, 10^13.1 per s, so the energies don't limit it."}, "species": [{"species": "SiCl2(AsH3)", "name": "(arsine)dichlorosilicon", "formula": "H3AsCl2Si", "spin": "singlet", "starts_relaxed": {"by the learned potential": 40, "by DFT, until clearly higher": 7}, "in_PBE0-D3(BJ)": {"bonds_to_the_centre": [{"ligand": "Cl", "count": 2, "distances_Å": {"Si–Cl": 2.132}, "bond_order": 0.89, "relaxed_force_constant_N_per_m": 173, "ligand's_intrinsic_charge_e": -0.36}, {"ligand": "AsH3", "count": 1, "distances_Å": {"Si–As": 2.653}, "bond_order": 0.56, "relaxed_force_constant_N_per_m": 30, "ligand's_intrinsic_charge_e": 0.3}], "angles_degrees": {"As–Si–Cl": [88], "Cl–Si–Cl": [100]}, "centre's_charge_e": {"intrinsic": 0.42, "Bader": 1.39}, "dipole_moment_D": 4.02, "highest_filled_level_eV": -6.75, "orbital_gap_eV": 5.18, "zero_point_energy_kJ_per_mol": 70.5, "entropy_at_298_K_J_per_mol_K": 376, "strongest_harmonic_infrared_bands_[cm⁻¹,km/mol]": [[456, 137], [471, 60], [878, 143], [2241, 114], [2271, 38]], "atoms_Å": "Si 0.000 0.000 0.000; Cl 1.579 -0.275 1.405; Cl -1.516 -1.211 0.884; As -0.871 2.002 1.508; H -1.035 1.666 2.964; H -0.087 3.279 1.661; H -2.224 2.618 1.269"}}, {"species": "SiCl2", "name": "silicon dichloride", "formula": "Cl2Si", "spin": "singlet", "spins_tried": ["singlet", "triplet"], "starts_relaxed": {"by the learned potential": 14, "by DFT, until clearly higher": 6}, "in_PBE0-D3(BJ)": {"bonds_to_the_centre": [{"ligand": "Cl", "count": 2, "distances_Å": {"Si–Cl": 2.078}, "bond_order": 1.06, "relaxed_force_constant_N_per_m": 239, "ligand's_intrinsic_charge_e": -0.29}], "angles_degrees": {"Cl–Si–Cl": [101]}, "centre's_charge_e": {"intrinsic": 0.58, "Bader": 1.5}, "dipole_moment_D": 0.9, "highest_filled_level_eV": -7.79, "orbital_gap_eV": 4.89, "zero_point_energy_kJ_per_mol": 7.3, "entropy_at_298_K_J_per_mol_K": 282, "strongest_harmonic_infrared_bands_[cm⁻¹,km/mol]": [[196, 2], [512, 273]], "atoms_Å": "Si 0.000 0.000 0.000; Cl -1.897 -0.780 0.335; Cl 0.814 -1.434 -1.265"}}, {"species": "AsH3", "name": "arsine", "formula": "H3As", "smiles": "[AsH3]", "spin": "singlet"}], "run_times": ["search over shapes, conformers and spins, with the learned potential OrbMol-v2, 3 runs (3 to 7 atoms): 11 to 54 s each on 4 vCPUs (AMD EPYC).", "PBE0-D3(BJ) relaxations and vibrations, in the DFT code, 3 runs (3 to 7 atoms): 25 to 296 s each on 4 vCPUs (AMD EPYC).", "single points in four functionals, with PBE0's charges and bond orders, in the DFT code, 3 runs (3 to 7 atoms): 11 to 54 s each on 4 vCPUs (AMD EPYC).", "CCSD(T) in a triple-zeta basis, and MP2 in a quadruple-zeta one, in the DFT code (7 atoms): 32 s on 8 vCPUs (AMD EPYC).", "CCSD(T) in a triple-zeta basis, and MP2 in a quadruple-zeta one, in the DFT code, 2 runs (3 to 4 atoms): 5 s each on 4 vCPUs (AMD EPYC).", "PBE0-D3(BJ) single points of the two unrelaxed fragments, in the DFT code (3 atoms): 8 s on 4 vCPUs (AMD EPYC)."]}